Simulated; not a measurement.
{"formula": "Rb5TaTl2As4", "space_group": "Pnma", "property": "refractive index and optical absorption", "method": {"name": "r²SCAN+rVV10 by independent particles, moved to HSE06's gap, without excitons, local fields, phonons or spin–orbit coupling", "program": "dft", "known_error": "In our tests on 54 crystals with direct gaps over 1.2 eV, it missed the refractive index measured below the gap by 3% on average, while Abbe numbers were about a quarter too high, and absorption near the edge was often only half the measured."}, "notes": ["If p, d or f levels of Tl form a band edge, spin–orbit coupling mixes them, which can brighten a weak or forbidden transition, though not one that parity forbids.", "The onsets share the error of HSE06's gap. In our tests on 150 semiconductors to which it gave 1 to 4 eV, HSE06 missed the measured gap by 0.3 eV on average, and was up to about 1 eV too narrow in ionic ones.", "Coordinates of k are in the reciprocal axes of the conventional cell.", "The remaining notes are on the crystal's structure and ground state.", "The gap in r²SCAN+rVV10 is typically 20 to 30% too narrow, by our tests."], "caution": "Some of these results are doubtful; see the notes after them.", "values": {"refractive_index_at_long_wavelengths": 2.65, "electronic_permittivity": 7.04, "refractive_index_at_589_nm": 3.46, "refractive_index_at_589_nm_by_polarisation": {"along a": 3.15, "along b": 3.72, "along c": 3.5}, "birefringence_at_long_wavelengths": 0.144, "birefringence_at_589_nm": 0.573, "abbe_number": null, "onset_of_direct_absorption_at_1_per_μm_eV": 2.14, "onset_above_band_gap_eV": 0.05, "onset_of_direct_absorption_at_10_per_μm_eV": 2.2, "direct_absorption_at_589_nm_per_μm": 0, "efficiency_of_an_ideal_solar_cell_0.5_μm_thick_by_direct_absorption_percent": 19.4}, "structure": {"cell": {"a": 19.159, "b": 11.066, "c": 7.708}, "sites": [["Rb", "4c", 0.0216, 0.25, 0.1027], ["Rb", "8d", 0.078, 0.0254, 0.6962], ["Rb", "8d", 0.2483, 0.5511, 0.4801], ["Ta", "4c", 0.3369, 0.25, 0.5831], ["Tl", "4c", 0.1855, 0.25, 0.3185], ["Tl", "4c", 0.4463, 0.25, 0.9277], ["As", "4c", 0.2103, 0.25, 0.6685], ["As", "4c", 0.3355, 0.25, 0.2633], ["As", "8d", 0.102, 0.5682, 0.198]], "relaxed_in": "r²SCAN+rVV10", "starting_structure": "a calculated one from the Materials Project"}, "ground_state": {"method": "r²SCAN+rVV10", "program": "dft", "energy_above_hull_meV_per_atom": 0, "magnetic_order": "none"}, "notes_on_the_results": {"notes": ["Every transition is moved up by 0.30 eV, which makes the least direct gap 2.12 eV, as in HSE06. The band gap in HSE06 is 2.09 eV, and without phonons nothing is absorbed between the two.", "The transition across r²SCAN+rVV10's least direct gap, at the zone-boundary point k = (0, 0.5, 0.5), is forbidden or nearly so: its Kane energy 2|p|²/m is under 0.01 eV. The first transition at that point whose mean Kane energy is 1 eV or more lies 0.08 eV higher. But absorption is strong just above that gap, so the transition across the least direct gap doesn't describe the edge.", "The polarisations' onsets lie close together: their spread, from where one reaches 1 per μm to where all do, is 0.06 eV.", "Up to 9 eV, the mean ε₂, smoothed by 0.1 eV, has peaks of 11 at 3.9 eV and 3.1 at 7.5 eV.", "The mean index rises by 0.3816 from 656 to 486 nm, for an Abbe number of 6.5, which doesn't count, since the crystal absorbs at or near those wavelengths.", "Sunlight (AM1.5G) offers 12.6 mA/cm² above the band gap of 2.09 eV, of which a film 500 nm thick on a mirror, with no reflection at its front, absorbs 11.8. With only the radiative loss of a perfect absorber with that gap, a film's efficiency would be 19.4%.", "Spin–orbit coupling, which is left out, narrows the least direct gap by 0.08 eV, and may move the onsets by as much. The absorption at 589 nm could then be much stronger."]}, "run_times": {"this_property": ["HSE06 single point with band energies (48 atoms, 4 k-points, bands at 3 k-points): 69 s on 32 vCPUs (AMD EPYC).", "r²SCAN+rVV10 single point with independent-particle optics (48 atoms, 12 k-points, 6-point k-mesh for the optics, 586 bands, k·p interpolation between the k-points): 2.8 min on 16 vCPUs (Intel Xeon).", "r²SCAN+rVV10 single point with independent-particle optics (48 atoms, 12 k-points, 1 k-point for the optics, 114 empty bands): 97 s on 16 vCPUs (Intel Xeon).", "Together these used 1.8 vCPU-hours."]}}